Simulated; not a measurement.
{"formula": "Rb2HfI4Br2", "space_group": "I4/mmm", "property": "band gap", "method": {"name": "HSE06, without phonons or spin–orbit coupling, but for the values that name the coupling", "program": "dft", "known_error": "In our tests on 150 semiconductors to which it gave 1 to 4 eV, HSE06 missed the measured gap by 0.3 eV on average, and was up to about 1 eV too narrow in ionic ones."}, "notes": ["The change that spin–orbit coupling makes to the gap is from HSE06 made self-consistent with it.", "In our tests on 16 gaps under 4 eV, HSE06 with the coupling was 0.2 eV narrower than measured on average, and it can be 1 eV narrower in an ionic crystal."], "structure": {"cell": {"a": 8.149, "c": 10.539}, "sites": [["Rb", "4d", 0, 0.5, 0.25], ["Hf", "2a", 0, 0, 0], ["I", "8h", 0.2479, 0.2479, 0], ["Br", "4e", 0, 0, 0.2443]], "relaxed_in": "r²SCAN+rVV10", "starting_structure": "a calculated one, made by putting other elements into a structure from the Materials Project or the Crystallography Open Database and relaxing it with the learned potential PET-OMat"}, "values": {"band_gap_eV": 3.06, "gap_type": "direct", "valence_top_at": "Γ", "conduction_bottom_at": "Γ", "least_direct_gap_eV": 3.06, "band_gap_with_spin_orbit_eV": 2.89, "least_direct_gap_with_spin_orbit_eV": 2.89}, "ground_state": {"method": "r²SCAN+rVV10", "program": "dft", "energy_above_hull_meV_per_atom": 8, "band_gap_eV": 2.44, "band_gap_with_spin_orbit_eV": 2.28, "magnetic_order": "none"}, "notes_on_the_results": {"notes": ["The remaining notes are on the crystal's structure and ground state.", "The crystal's relaxation began in space group I4/m with 9 atoms in the primitive cell, and ended within 0.03 Å of the higher symmetry of space group I4/mmm."]}, "run_times": {"this_property": ["HSE06 single point with band energies (9 atoms, 3×3×3 k-mesh, bands at 6 k-points): 34 s on 16 vCPUs (Intel Xeon).", "HSE06 single point (9 atoms, 16 k-points): 13 s on 16 vCPUs (Intel Xeon).", "HSE06+SOC single point (9 atoms, 16 k-points): 89 s on 16 vCPUs (Intel Xeon).", "Together these used 36 vCPU-minutes."]}}